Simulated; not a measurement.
{"step": "Ir(acac)(CO)2* + O* → Ir(CH3C(O)CC(CH3)O)(CO)2* + OH*", "abbreviations": {"acac": "acetylacetonate, C5H7O2"}, "face": "Ir(111)", "about": "Part of a network of reactions for the thermal atomic layer deposition of Ir on itself. The slab was cut from the crystal at rev-vdW-DF2's lattice (a = 3.859 Å), and is 11.1 Å thick, with its lowest 67% of atoms held. In rev-vdW-DF2's tests of this slab with Cl, CO and an adatom, a finer k-mesh than the energies' moved an energy of adsorption by up to 0.02 eV (1.0%), a wider cell (where the site was the same) by 0.05 eV (2.3%), and more held layers by 0.06 eV (2.9%), where the percentages are of those energies' mean size.", "method": "Plane-wave PAW DFT in our DFT code. rev-vdW-DF2 made the structures and vibrations, from starts that learned potentials proposed, and r²SCAN+rVV10, optB88-vdW and RPBE are single points on those structures. optB88-vdW is close kin to rev-vdW-DF2, so their agreement shows little, and RPBE has no dispersion, so it binds large fragments too weakly. A star marks what is adsorbed. Each fragment is alone in its cell on a clean face, where a film that grows is crowded and rough. Energies are electronic, with no zero-point energy unless they say so. The slab is Ir150, with its lowest 100 atoms held, in a cell of 1.61 nm² by 30 Å, with a dipole correction. Its k-mesh is 2×2 shifted for structures and 3×3 shifted for energies, which are extrapolated from a Gaussian smearing of 0.2 eV. Each energy had a search for lower electronic states. rev-vdW-DF2's also tested for a magnet, and the other methods have spin only where it found one. Wavenumbers are with the slab held still, so by the reduced mass the stretch of a bond to one of its atoms is too low, by up to about half where that atom is much the lighter. Reactants and products are each at their lowest found, and apart, from runs that aren't among those timed here. For a metal complex that any cycle doses, a whole silane, H2, O2, O3 and N2O, that is only among the forms in which it lands from the gas. Atoms count as bonded within 1.22 times the sum of their covalent radii plus 0.1 Å, and hollows of different stacking aren't told apart.", "search": "The learned potential PET-MAD began 18 scans and 40 guesses with the bonds half made, and refined the lowest, which it also tried at 24 other places. Another learned potential climbed from 32 copies of the lowest tops. DFT tried 2 of the lowest paths, and a lower one may exist. Moves between sites and conformers are taken to be faster than the step. One calculator jumped between all these structures, which is the likely cause of any warning on its trajectory's energy.", "known_errors": ["Against 15 barriers of small molecules on Ru, Rh, Ir and NiAl, derived from measurements (three are those of functionals that match molecular beams, one of them RPBE), the mean absolute error was 0.41 eV (46% of the mean size) in rev-vdW-DF2, 0.50 (55%) in r²SCAN+rVV10, 0.35 (39%) in optB88-vdW and 0.16 (18%) in RPBE. On average rev-vdW-DF2 put the 7 from the gas 0.56 eV (77%) too low, the 5 splittings on the surface 0.29 eV (31%) too low and the 3 recombinations 0.28 eV (22%) too high. In rev-vdW-DF2, 29 differences between them of over 0.2 eV (0.87 on average) were 58% off, and 86% had the right sign. So rev-vdW-DF2 missed our pass mark (0.2 eV and 25%, with differences under 50% off and 85% right in sign). RPBE met it. Trends between faces are barely tested. No measured case had a halogen, a precursor or a large ligand, or was on Mo or a silicide.", "In all 26 whole reactions that were checked against tabulated enthalpies (of metal halides, carbonyls and RuO₄), all four methods put the way from the gaseous precursor to the film too far uphill, by a mean 1.6 to 1.9 eV a molecule (47% to 57% of the mean size). Their spread doesn't show this error, and how it's shared among the steps is unknown.", "A random 162 steps were searched again on PET-MAD alone, about three times as hard and from another seed. In rev-vdW-DF2 its top was over 0.1 eV lower (about 14% of a typical barrier) in 24, and that much higher in 11. Only 10 of the lower ones were converged saddles that lead to the products, and those were at most 0.5 eV lower.", "As a test of the program alone, VASP made r²SCAN+rVV10 single points on the same structures for 1099 steps of smaller fragments without spin. Its barriers differed from our DFT code's by a mean 0.004 eV (0.6% of their mean size), and by at most 0.03."], "outcome": "The top is a saddle that was converged on DFT's forces, with a negative curvature along its mode. DFT relaxations from its two sides gave the structures before and after it. Those could stop at 0.05 eV/Å, so either may be a shelf and no true minimum.", "top_above_the_reactants_eV": {"rev-vdW-DF2": 1.55, "r²SCAN+rVV10": 1.58, "optB88-vdW": 1.64, "RPBE": 2.12, "range": "0.57 eV, 33% of their mean size (0.09 eV without RPBE)"}, "reaction_energy_eV": {"rev-vdW-DF2": 0.04, "r²SCAN+rVV10": -0.02, "optB88-vdW": 0.22, "RPBE": 0.51, "range": "0.53 eV, 268% of their mean size (0.24 eV without RPBE)", "signs": "too near zero to tell"}, "rates": {"about": "By transition-state theory, at kT/h over the highest in free energy of the top and the two sides, with no tunnelling, diffusion or count of equivalent paths. Where two fragments meet, a constant is per site, and is to be multiplied by both coverages. The adsorbate's atoms vibrate harmonically on a rigid slab, with imaginary modes and those under 50 cm⁻¹ raised to that, which understates the entropy of what is loosely bound.", "°C": [200, 300, 400], "forward": {"rev-vdW-DF2_zero_point_change_to_the_top_eV": -0.19, "rev-vdW-DF2_prefactor_over_the_top_at_300_°C_per_s": "4.4e+11", "log10_rate_constant_per_s": {"rev-vdW-DF2": [-2.9, -0.3, 1.5], "r²SCAN+rVV10": [-3.2, -0.6, 1.3], "optB88-vdW": [-3.9, -1.1, 0.8], "RPBE": [-8.9, -5.3, -2.7], "range": [6.0, 5.0, 4.2], "range_without_RPBE": [1.0, 0.8, 0.7]}}, "backward": {"rev-vdW-DF2_zero_point_change_to_the_top_eV": -0.14, "rev-vdW-DF2_prefactor_over_the_top_at_300_°C_per_s": "4.2e+12", "log10_rate_constant_per_s": {"rev-vdW-DF2": [-2.0, 0.6, 2.4], "r²SCAN+rVV10": [-3.0, -0.2, 1.7], "optB88-vdW": [-1.0, 1.4, 3.1], "RPBE": [-3.0, -0.3, 1.7], "range": [2.0, 1.7, 1.4], "range_without_RPBE": [2.0, 1.6, 1.4]}}}, "in_rev-vdW-DF2": {"apart": {"Ir(acac)(CO)2*": "Ir to 3 Ir; C to 1 Ir (×2)", "O*": "O to 3 Ir", "Ir(CH3C(O)CC(CH3)O)(CO)2*": "Ir to 3 Ir; C to 1 Ir (×2); C to 2 Ir; O to 1 Ir", "OH*": "O to 2 Ir"}, "along_the_path": {"before": {"eV_against_the_top_on_the_structures_mesh": -1.49, "parting_C8–H9_Å": 1.1, "forming_H9–O20_Å": 2.68, "bonded": "Ir to 3 Ir; C to 1 Ir (×3); O to 3 Ir"}, "top": {"eV_against_the_top_on_the_structures_mesh": 0.0, "parting_C8–H9_Å": 1.52, "forming_H9–O20_Å": 1.17, "bonded": "Ir to 3 Ir; C to 1 Ir (×3); O to 2 Ir"}, "after": {"eV_against_the_top_on_the_structures_mesh": -0.52, "parting_C8–H9_Å": 2.9, "forming_H9–O20_Å": 0.98, "bonded": "Ir to 3 Ir; C to 1 Ir (×3); C to 2 Ir; O to 2 Ir"}}, "at_the_top": {"bonds_to_the_slab_Å": {"Ir1–Ir(s)": [2.52, 2.71, 2.81], "C8–Ir(s)": [2.14], "C16–Ir(s)": [1.96], "C18–Ir(s)": [1.96], "O20–Ir(s)": [2.1, 2.11]}, "own_bonds_Å": {"C2–C6": 1.5, "Ir1–O7": 2.08, "C6–O7": 1.29, "C6–C8": 1.45, "C8–C10": 1.48, "C10–C11": 1.5, "Ir1–O15": 2.08, "C10–O15": 1.29, "Ir1–C16": 2.06, "C16–O17": 1.18, "Ir1–C18": 2.09, "C18–O19": 1.18, "H9–O20": 1.17}, "bader_charge_e": -0.82, "bader_charges_e": {"Ir1": 0.72, "C2": 0.01, "C6": 0.72, "O7": -1.05, "C8": -0.28, "C10": 0.71, "C11": 0.01, "O15": -1.04, "C16": 0.82, "O17": -1.06, "C18": 0.82, "O19": -1.06, "O20": -0.88}, "work_function_eV": {"clean": 5.75, "with_it": 5.34}, "d_band_centre_of_the_bonded_atoms_when_clean_eV": -2.13, "largest_move_of_a_slab_atom_Å": 0.32, "wavenumbers_cm-1": "1185i 57 67 71 89 95 121 139 144 153 162 171 197 210 216 240 242 257 268 335 376 390 412 426 441 463 466 480 485 498 508 582 632 666 872 904 966 973 993 1000 1164 1215 1240 1281 1332 1334 1344 1353 1397 1405 1411 1417 1807 1824 2920 2927 2991 3005 3039 3055", "structure_Å": "Ir1 0.00 0.00 2.20; C2 -0.96 4.09 3.27; H3 -1.26 4.09 4.33; H4 0.08 4.43 3.20; H5 -1.63 4.79 2.74; C6 -1.11 2.69 2.75; O7 -0.11 1.92 3.00; C8 -2.37 2.26 2.18; H9 -3.53 3.24 2.08; C10 -2.76 0.92 2.67; C11 -4.14 0.73 3.24; H12 -4.08 0.97 4.32; H13 -4.47 -0.31 3.15; H14 -4.87 1.41 2.79; O15 -1.94 -0.03 2.96; C16 2.04 0.28 2.17; O17 2.78 0.34 3.09; C18 0.21 -2.08 2.27; O19 0.21 -2.74 3.25; O20 -4.43 3.87 1.69; Ir(s) 1.81 0.38 0.23; Ir(s) -0.99 0.32 -0.09; Ir(s) 0.33 -2.06 0.32; Ir(s) -2.29 2.64 0.08; Ir(s) -5.09 2.73 0.06; Ir(s) -3.72 5.04 0.09"}}, "notes": ["Whatever has over nine atoms other than H is in a wider cell than the rest. Each energy is taken against its own cell's clean slab."], "run_times": ["a search for a fragment's poses with the learned potential PET-MAD (169 atoms): 3,458 s on 16 vCPUs (AMD EPYC).", "a search for a step's saddles with the learned potential PET-MAD (170 atoms): 1,609 s on 16 vCPUs (AMD EPYC).", "rev-vdW-DF2 search for a saddle and its ends in our DFT code, with the learned potential PET-MAD choosing the steps (170 atoms): 2,997 s on 16 vCPUs (AMD EPYC).", "rev-vdW-DF2 relaxation of a slab in our DFT code (150 atoms): 177 s on 16 vCPUs (AMD EPYC).", "a run of our DFT code that needed more memory, 2 runs (150 to 170 atoms): 260 to 361 s each on 16 vCPUs (AMD EPYC).", "rev-vdW-DF2 single point on a slab in our DFT code, with a search for lower electronic states, 2 runs (150 to 170 atoms): 962 to 1,046 s each on 32 vCPUs (AMD EPYC).", "r²SCAN+rVV10 single point on a slab in our DFT code, with a search for lower electronic states, 2 runs (150 to 170 atoms): 475 to 1,019 s each on 16 vCPUs (AMD EPYC).", "optB88-vdW single point on a slab in our DFT code, with a search for lower electronic states, 2 runs (150 to 170 atoms): 189 to 270 s each on 16 vCPUs (AMD EPYC).", "RPBE single point on a slab in our DFT code, with a search for lower electronic states, 2 runs (150 to 170 atoms): 123 to 310 s each on 16 vCPUs (AMD EPYC).", "rev-vdW-DF2 single point on a slab in our DFT code, with a search for lower electronic states (150 atoms): 111 s on 16 vCPUs (AMD EPYC).", "searches for saddles and their ends with a learned potential, and not DFT (170 atoms): 27 s on one shared H100.", "rev-vdW-DF2 force constants of an adsorbate by finite differences in our DFT code, 4 runs (170 atoms): 2,019 to 2,379 s each on 16 vCPUs (AMD EPYC)."]}